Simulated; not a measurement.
{"formula": "Ta2MoCr", "space_group": "P4/mmm", "property": "relaxed structure and formation energy", "method": {"name": "r²SCAN", "program": "our DFT code", "known_error": "On magnetic metals in our tests, it missed measured formation enthalpies by 0.08 eV per atom and volumes by 2% on average. Its competing phases and elements may have used any of our builds. Put on one zero, their energies agreed within 0.13 meV per atom in nine of ten, but about one magnetic run in fifty ended in another state."}, "notes": ["A learned potential took the relaxation's first steps, and DFT finished it. No distortion of lower symmetry was looked for, except any that an order of spins or orbitals brings, so the crystal may be unstable against one.", "The values with spin–orbit coupling rest on a further run, with no atom moved and the spins started along c. All the others leave it out. In our tests on six compounds, our DFT code and VASP differed by 0.01 eV per atom on average in the coupling's effect on the formation energy.", "The hull is built from a list of measured and predicted phases of these elements, in the same method. Most of those were relaxed by a learned potential and then loosely by DFT, which in a few left the potential's cell as it was.", "In our tests the cohesive energies of 22 transition metals missed by 0.4 eV per atom on average, and a compound carries its elements' errors in proportion.", "The states at the Fermi level are averaged over about 0.1 eV.", "The formation energy is relative to bcc Ta, bcc Mo and antiferromagnetic bcc Cr.", "r²SCAN puts the magnetic metals Cr, Fe and Co too low in energy beside many of their compounds, so one that has been made can seem unstable, most of all where that element is among its competing phases. In our tests, the formation energies of CoSb, Co₂P, Zr₂Co, HfCo₂, FeGe, FeSi and Cr₃Si lay about 0.1 to 0.2 eV per atom above measured ones, but those of Pt's alloys with Cr or Fe (CrPt₃, FePt, FePt₃ and Fe₃Pt) lay about as far below.", "r²SCAN can give a metal moments that are too large, or that the real one lacks, and can choose the wrong order."], "structure": {"cell": {"a": 3.16, "c": 6.324}, "sites": [["Ta", "2g", 0, 0, 0.2561], ["Mo", "1c", 0.5, 0.5, 0], ["Cr", "1d", 0.5, 0.5, 0.5]], "relaxed_in": "r²SCAN", "before_relaxation": {"source": "a calculated one from the Alexandria database", "space_group": "P4/mmm", "cell": {"a": 3.172, "c": 6.327}, "sites": [["Ta", "2g", 0, 0, 0.2579], ["Mo", "1c", 0.5, 0.5, 0], ["Cr", "1d", 0.5, 0.5, 0.5]]}}, "values": {"formation_energy_eV_per_atom": -0.034, "energy_above_hull_meV_per_atom": 85, "cohesive_energy_eV_per_atom": 6.29, "band_gap_eV": 0.0, "states_at_fermi_level_per_eV_per_atom": 0.87, "unenhanced_sommerfeld_coefficient_mJ_per_K2_per_mol_of_atoms": 2.05, "density_g_per_cm3": 13.41, "volume_Å3_per_atom": 15.78, "magnetic_order": "antiferromagnetic", "kind_of_order_is_decided_in_this_method": true, "net_moment_μB_per_formula_unit": 0.0, "formation_energy_with_spin_orbit_eV_per_atom": -0.044, "band_gap_with_spin_orbit_eV": 0.0, "states_at_fermi_level_with_spin_orbit_per_eV_per_atom": 0.82, "dimensions_of_bonding": 3, "is_polar": false, "nearest_neighbours_Å": {"Ta–Cr": 2.71, "Ta–Mo": 2.76}, "neighbours": {"Ta": "4 Cr at 2.71 Å, 4 Mo at 2.76 Å and 6 Ta (1 at 3.08, 4 at 3.16 and 1 at 3.24 Å)", "Mo": "8 Ta at 2.76 Å, 4 Mo at 3.16 Å and 2 Cr at 3.16 Å", "Cr": "8 Ta at 2.71 Å, 4 Cr at 3.16 Å and 2 Mo at 3.16 Å"}, "lowest_mixture_of_other_formulas": [{"formula": "Ta2Mo", "space_group": "I4/mmm", "share_of_atoms": 0.75, "formation_energy_eV_per_atom": -0.158, "structure_is_from": "Alexandria"}, {"formula": "Cr", "share_of_atoms": 0.25}], "energy_above_that_mixture_meV_per_atom": 85}, "notes_on_the_results": {"notes": ["Another structure of this formula, one built by analogy with a form of Ta₂WMo, in space group Fm-3m, lies 6 meV per atom above the crystal."]}, "run_times": {"relaxation_and_ground_state": ["The learned potential PET-OMat, first guess at the structure, which DFT may not use (4 atoms): 10 s on 4 vCPUs (Intel Xeon).", "Our DFT code, r²SCAN single point, 15 runs: from 5 s (4 atoms, 486 k-points, light settings) to 30 s (8 atoms, 676 k-points, spin-polarised) on 4 vCPUs (AMD EPYC), summing to 3.2 min.", "Our DFT code, r²SCAN single point, 2 runs (8 atoms, spin-polarised): 14 s (720 k-points) and 17 s (1,734 k-points) on 16 vCPUs (AMD EPYC).", "Our DFT code, r²SCAN relaxation, 5 runs (4 atoms, spin-polarised): from 17 s (576 k-points, 4 steps) to 21 s (576 k-points, 5 steps) on 4 vCPUs (AMD EPYC), summing to 96 s.", "Our DFT code, r²SCAN relaxation, 9 runs (spin-polarised): from 12 s (8 atoms, 256 k-points, 6 steps) to 59 s (8 atoms, 1,734 k-points, 4 steps) on 16 vCPUs, summing to 3.6 min.", "Our DFT code, r²SCAN single point, 2 runs (8 atoms, spin-polarised, light settings): 19 s (243 k-points) and 27 s (256 k-points) on 4 vCPUs (AMD EPYC).", "Our DFT code, r²SCAN single point (16 atoms, 128 k-points, spin-polarised, light settings): 42 s on 16 vCPUs (AMD EPYC).", "Our DFT code, r²SCAN single point with band energies (8 atoms, 1,734 k-points, bands at 198 k-points, spin-polarised): 22 s on 16 vCPUs (AMD EPYC).", "Our DFT code, r²SCAN single point with density of states (8 atoms, 243 k-points, 1,944-point k-mesh for the density of states, spin-polarised): 12 s on 16 vCPUs (AMD EPYC).", "Our DFT code, r²SCAN+SOC single point with density of states (8 atoms, 243 k-points, 1,944-point k-mesh for the density of states): 28 s on 16 vCPUs (AMD EPYC).", "Together these used 1.9 vCPU-hours."]}}